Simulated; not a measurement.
{"formula": "Au5InTe", "space_group": "P4/mmm", "property": "orbital make-up of the electronic states", "method": {"name": "r²SCAN, with Löwdin's projections of the states", "program": "our DFT code", "known_error": "In our tests on 61 crystals, our DFT code and VASP agreed within 0.05 eV on a centre and 1 point on a share nine times in ten, but another choice of orbitals often changes a share by 10 to 60% of itself, and typically moves a centre by 0.1 eV, or by 0.3 for an early metal's d and 0.7 for a metal's p."}, "notes": ["Our DFT code projects the states on free atoms' orbitals, made orthogonal by Löwdin's method, and our own script averages over energy, so counts and shares are approximate.", "A shell's centre is the mean energy of the middle 80% of its filled states, over all its element's atoms, and its marks are the means around their 10% and 90% points. Its count includes its share of the bonds, so a formally empty shell has one too.", "Energies are from the Fermi level, and states are counted down to −12 eV, or −17 for In 5s, In 5p, Te 5s and Te 5p. A shell may have gaps between its marks, so its centre is a mean and needn't be a level. Weight in a distant band can pull a mark far out, and the centre too.", "Densities of states are of both spins, and are converged to about 5%, except beside narrow peaks and in dips. Those at the Fermi level are averaged over about 0.1 eV, so beside a steep edge they take in its tail.", "The rest of the states lies in shells that aren't named, such as most elements' outer s, or in no orbital, as between the atoms. Most metals' empty p shells aren't projected on, so their neighbours' counts and shares take in part of that weight.", "These states are calculated without spin–orbit coupling, which would split Au 5d, In 5p and Te 5p."], "structure": {"cell": {"a": 4.155, "c": 8.387}, "sites": [["Au", "1a", 0, 0, 0], ["Au", "4i", 0, 0.5, 0.2492], ["In", "1c", 0.5, 0.5, 0], ["Te", "1b", 0, 0, 0.5]], "relaxed_in": "r²SCAN", "starting_structure": "a calculated one from the Alexandria database"}, "values": {"filled_shells": {"Au 5d": {"electrons_per_atom": 9.7, "centre_eV": -4.53, "lower_mark_eV": -6.2, "upper_mark_eV": -2.8}, "In 5s": {"electrons_per_atom": 1.3, "centre_eV": -6.35, "lower_mark_eV": -9.2, "upper_mark_eV": -1.0}, "In 5p": {"electrons_per_atom": 2.4, "centre_eV": -4.43, "lower_mark_eV": -7.6, "upper_mark_eV": -0.6}, "Te 5s": {"electrons_per_atom": 1.9, "centre_eV": -11.67, "lower_mark_eV": -12.5, "upper_mark_eV": -4.5}, "Te 5p": {"electrons_per_atom": 4.4, "centre_eV": -3.56, "lower_mark_eV": -6.7, "upper_mark_eV": -0.5}}, "states_at_the_fermi_level_per_eV_per_atom": 0.34, "mean_states_per_eV_per_atom_in_ranges_from_the_fermi_level": {"−1.5 to 0 eV": 0.42, "−0.3 to 0 eV": 0.37, "0 to 0.3 eV": 0.31, "0 to 1.5 eV": 0.3}, "shares_at_the_fermi_level_percent": {"Te 5p": 29, "Au 5d": 24, "In 5p": 16, "In 5s": 7, "Te 5s": 1, "the rest": 23}, "states_at_the_fermi_level_per_eV_per_atom_of_its_element": {"Au 5d": 0.12, "In 5s": 0.16, "In 5p": 0.38, "Te 5s": 0.016, "Te 5p": 0.7}}, "ground_state": {"method": "r²SCAN", "program": "our DFT code", "energy_above_hull_meV_per_atom": 132, "magnetic_order": "none"}, "notes_on_the_results": {"notes": ["Within 1.5 eV of the Fermi level the density of states, per eV and atom and averaged over about 0.1 eV, is highest (0.50) at −1.20 eV. Within 1.5 eV of the Fermi level it is lowest (0.25) at +0.80 eV."]}, "run_times": {"this_property": ["Our DFT code, r²SCAN single point with density of states (7 atoms, 405 k-points, 2,048-point k-mesh for the density of states): 77 s on 4 vCPUs (Intel Xeon)."]}}